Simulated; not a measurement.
{"formula": "C16H16BrNO3", "space_group": "P-1", "property": "relaxed structure and formation energy", "method": {"name": "r²SCAN+rVV10", "program": "dft", "known_error": "On molecular and organic crystals with hydrogen in our tests, none with a Hubbard U, it put 14 formation energies 0.1 eV per atom below their measured enthalpies, and made volumes 5% too small, on average. Its competing phases and elements may have used any of our builds. Put on one zero, their energies agreed within 0.13 meV per atom in nine of ten, but about one magnetic run in fifty ended in another state."}, "notes": ["The hull is built from a list of measured and predicted phases of these elements, in the same method. Most of those were relaxed by a learned potential and then loosely by DFT, which in a few left the potential's cell as it was.", "The formation energy leaves out zero-point energy, which matters with so much hydrogen.", "The cohesive energy is relative to free atoms, and not to free molecules.", "An organic compound can lie far above the hull and still keep, since its bonds change only over high barriers.", "The groups are judged by their atoms' distances, and leave out bonds to metals.", "A label such as C1 counts that element's sites, in the structure's order.", "The formation energy is relative to graphite, H₂ molecules, O₂ molecules, N₂ molecules and solid Br₂.", "Our list of phases has no other structure of this formula, so none was compared.", "In a crystal of molecules, the gap in r²SCAN+rVV10 was typically 35 to 45% narrower than by G₀W₀ in our tests."], "structure": {"cell": {"a": 7.83, "b": 9.721, "c": 10.697, "alpha": 93.02, "beta": 108.8, "gamma": 109.9}, "sites": [["C", "2i", 0.0626, 0.1676, 0.3227], ["C", "2i", 0.0642, 0.2213, 0.4463], ["C", "2i", 0.0977, 0.7728, 0.3912], ["C", "2i", 0.1025, 0.8343, 0.5192], ["C", "2i", 0.106, 0.9462, 0.7681], ["C", "2i", 0.1074, 0.7028, -0.0019], ["C", "2i", 0.1093, 0.7491, 0.1237], ["C", "2i", 0.2364, 0.6371, 0.9904], ["C", "2i", 0.2381, 0.7298, 0.2409], ["C", "2i", 0.2619, 0.4756, 0.5027], ["C", "2i", 0.2622, 0.1034, 0.9829], ["C", "2i", 0.2689, 0.9468, 0.6119], ["C", "2i", 0.2723, 0.0021, 0.7348], ["C", "2i", 0.3594, 0.1583, 0.3277], ["C", "2i", 0.3629, 0.6132, 0.1044], ["C", "2i", 0.365, 0.6614, 0.2295], ["H", "2i", 0.0469, 0.2875, 0.6855], ["H", "2i", 0.008, 0.7193, 0.9085], ["H", "2i", 0.0154, 0.8063, 0.1316], ["H", "2i", 0.1584, 0.5172, 0.5234], ["H", "2i", 0.2165, 0.1288, 0.064], ["H", "2i", 0.2455, 0.4743, 0.3973], ["H", "2i", 0.2909, 0.0403, 0.2826], ["H", "2i", 0.3167, 0.2037, 0.9429], ["H", "2i", 0.377, 0.0592, 0.0192], ["H", "2i", 0.3967, 0.9926, 0.5851], ["H", "2i", 0.4026, 0.0901, 0.8035], ["H", "2i", 0.41, 0.5469, 0.5669], ["H", "2i", 0.4195, 0.172, 0.437], ["H", "2i", 0.4616, 0.5604, 0.0968], ["H", "2i", 0.4695, 0.6504, 0.3197], ["H", "2i", 0.4756, 0.2131, 0.2912], ["O", "2i", 0.0918, 0.9942, 0.8836], ["O", "2i", 0.221, 0.2289, 0.2867], ["O", "2i", 0.231, 0.3296, 0.5346], ["N", "2i", 0.2534, 0.7833, 0.3693], ["Br", "2i", 0.2479, 0.5868, 0.8196]], "relaxed_in": "r²SCAN+rVV10", "before_relaxation": {"source": "a measured one from the Crystallography Open Database", "space_group": "P-1", "cell": {"a": 7.91, "b": 9.99, "c": 10.782, "alpha": 93.07, "beta": 108.57, "gamma": 109.68}, "sites": [["C", "2i", 0.0609, 0.1676, 0.3248], ["C", "2i", 0.0613, 0.2214, 0.4465], ["C", "2i", 0.0987, 0.7733, 0.3899], ["C", "2i", 0.1019, 0.8339, 0.5176], ["C", "2i", 0.1034, 0.944, 0.7632], ["C", "2i", 0.1134, 0.7048, 0.0002], ["C", "2i", 0.1156, 0.753, 0.124], ["C", "2i", 0.2397, 0.6383, 0.9944], ["C", "2i", 0.2401, 0.7336, 0.2403], ["C", "2i", 0.2537, 0.4699, 0.4999], ["C", "2i", 0.2574, 0.0963, 0.9782], ["C", "2i", 0.2633, 0.9451, 0.6074], ["C", "2i", 0.2671, 0.0004, 0.7289], ["C", "2i", 0.3589, 0.1636, 0.3315], ["C", "2i", 0.363, 0.6162, 0.1079], ["C", "2i", 0.3644, 0.6662, 0.2313], ["H", "2i", 0.0229, 0.2788, 0.6799], ["H", "2i", 0.0265, 0.7171, 0.9203], ["H", "2i", 0.0303, 0.8003, 0.1298], ["H", "2i", 0.1634, 0.5046, 0.5185], ["H", "2i", 0.2257, 0.1251, 0.0516], ["H", "2i", 0.2345, 0.4641, 0.407], ["H", "2i", 0.2999, 0.0614, 0.2983], ["H", "2i", 0.3072, 0.1793, 0.9409], ["H", "2i", 0.3527, 0.0543, 0.0089], ["H", "2i", 0.3754, 0.9844, 0.5841], ["H", "2i", 0.3805, 0.0766, 0.7892], ["H", "2i", 0.3822, 0.5351, 0.5514], ["H", "2i", 0.4104, 0.1806, 0.427], ["H", "2i", 0.4463, 0.567, 0.1017], ["H", "2i", 0.4521, 0.6541, 0.3109], ["H", "2i", 0.4608, 0.2057, 0.2987], ["O", "2i", 0.0881, 0.992, 0.8787], ["O", "2i", 0.2174, 0.2281, 0.2876], ["O", "2i", 0.2255, 0.3289, 0.5343], ["N", "2i", 0.2545, 0.7881, 0.3686], ["Br", "2i", 0.25, 0.5831, 0.8256]]}}, "values": {"formation_energy_eV_per_atom": -0.124, "energy_above_hull_meV_per_atom": 285, "cohesive_energy_eV_per_atom": 4.87, "band_gap_eV": 2.74, "gap_is_direct": false, "least_direct_gap_eV": 2.76, "density_g_per_cm3": 1.63, "volume_Å3_per_atom": 9.63, "magnetic_order": "none", "covalent_groups_of_non_metals_per_formula_unit": {"C16H16BrNO3": 1}, "dimensions_of_bonding": 0, "is_polar": false, "nearest_neighbours_Å": {"C–H": 1.08, "C–N": 1.29, "C–O": 1.35, "C–C": 1.38, "C–Br": 1.91}, "neighbours": {"C1, C2 and C5": "1 O at 1.35 to 1.37 Å and 2 C at 1.39 to 1.41 Å", "C3": "1 H at 1.09 Å, 1 N at 1.29 Å and 1 C at 1.45 Å (N–C–C 122°)", "C4": "3 C (1 at 1.40, 1 at 1.41 and 1 at 1.45 Å)", "C6, C7, C12, C13, C15 and C16": "1 H at 1.08 Å and 2 C at 1.38 to 1.40 Å (C–C–C 119 to 122°)", "C8": "2 C at 1.39 Å (122° apart) and 1 Br at 1.91 Å", "C9": "1 N at 1.40 Å and 2 C at 1.40 Å", "C10, C11 and C14": "3 H at 1.09 to 1.10 Å and 1 O at 1.43 to 1.44 Å", "H1, H2, H3, H4, H5, H6, H7, H8, H9, H10, H11, H12, H13, H14, H15 and H16": "1 C at 1.08 to 1.10 Å", "O1, O2 and O3": "2 C at 1.35 to 1.44 Å (113 to 118° apart)", "N": "2 C at 1.29 and 1.40 Å (119° apart)", "Br": "1 C at 1.91 Å"}, "lowest_mixture_of_other_formulas": [{"formula": "C", "share_of_atoms": 0.392}, {"formula": "H2O", "space_group": "R-3", "share_of_atoms": 0.243, "formation_energy_eV_per_atom": -1.067, "structure_is_from": "the Materials Project"}, {"formula": "CH4", "space_group": "I-43m", "share_of_atoms": 0.203, "formation_energy_eV_per_atom": -0.258, "structure_is_from": "the Materials Project"}, {"formula": "NH4Br", "space_group": "P-43m", "share_of_atoms": 0.162, "formation_energy_eV_per_atom": -0.6, "structure_is_from": "the Materials Project"}], "energy_above_that_mixture_meV_per_atom": 285}, "measured": ["Measured at 120 K: a = 7.910 Å, b = 9.990 Å, c = 10.782 Å, α = 93.07°, β = 108.57° and γ = 109.68° (Acta Crystallographica E, 2010; COD 2226861). The relaxed volume is 4.7% smaller. In the measured cell, the relaxed fractional coordinates put every atom but H within 0.08 Å of its measured place, and every H within 0.24 Å. A measured place of H is often rough, above all where it was found with X-rays, which hardly see H and put it too near the atom that it is bonded to."], "notes_on_the_results": {"notes": ["DFT reaches this structure both by itself and after a learned potential has taken the relaxation's first steps. No distortion of lower symmetry was looked for, except any that an order of spins or orbitals brings, so the crystal may be unstable against one.", "The strongest bonds, judged by their lengths, form separate C₁₆H₁₆O₃NBr groups, and the shortest contact between those is H–H at 2.27 Å. Between atoms other than H it is C–O at 3.17 Å.", "No moments survive from a start with parallel spins.", "The band gap is indirect, from the zone-boundary point k = (−0.5, 0.5, 0.5) to the zone-boundary point k = (0.5, 0, 0). The least direct gap lies at a point near k = (0.37, 0.17, −0.17). Here k is in the reciprocal axes of the conventional cell."]}, "run_times": {"relaxation_and_ground_state": ["The learned potential PET-MAD, first guess at the structure, which DFT may not use (74 atoms): 38 s on 4 vCPUs (Intel Xeon).", "r²SCAN+rVV10 single point, 2 runs (74 atoms, 12 k-points, spin-polarised): 24 to 35 s each on 16 vCPUs (Intel Xeon).", "r²SCAN+rVV10 relaxation, 5 runs (74 atoms): from 20 s (18 k-points, 2 steps) to 77 s (12 k-points, 16 steps) on 16 vCPUs (Intel Xeon), summing to 4.0 min.", "r²SCAN+rVV10 single point with band energies, 2 runs (74 atoms, 18 k-points): 26 s (bands at 94 k-points) and 37 s (bands at 52 k-points) on 16 vCPUs.", "Together these used 99 vCPU-minutes."]}}